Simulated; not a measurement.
{"formula": "MgHg4Te5", "space_group": "I-4m2", "property": "lattice thermal conductivity", "of": {"temperature_K": 600}, "method": {"name": "the phonons' Boltzmann equation with three-phonon, four-phonon and isotope scattering, and wave-like tunnelling between branches, on forces from r²SCAN+rVV10", "program": "The DFT code, phono3py 4.13 and FourPhonon 1.3, with our own scripts for the force constants", "known_error": "In our tests near 300 K, some in PBEsol, crystals that were too anharmonic for this method or had imaginary modes came out at 0.3 to 4 times the measured value."}, "notes": ["Mg and Hg are ordered here on sites with like surroundings, over which a real sample may mix them at random. The conductivity is the ordered model's. Scattering by disorder is left out, so the disordered alloy's may be several times lower, above all where it mixes unlike masses.", "An element's sites are numbered in the order in which the structure lists them.", "Wavevectors q are in the reciprocal axes of the conventional cell.", "The values leave out spin–orbit coupling.", "The remaining notes are on the crystal's structure and ground state.", "With spin–orbit coupling a gap in r²SCAN+rVV10 is usually too narrow, so it needn't be nearer the real one than the gap without."], "caution": "Some of these results are doubtful; see the notes after them.", "structure": {"cell": {"a": 4.612, "c": 32.401}, "sites": [["Mg", "2a", 0, 0, 0], ["Hg", "4e", 0, 0, 0.1996], ["Hg", "4e", 0, 0, 0.401], ["Te", "2c", 0, 0.5, 0.25], ["Te", "4f", 0, 0.5, 0.0481], ["Te", "4f", 0, 0.5, 0.6493]], "relaxed_in": "r²SCAN+rVV10", "starting_structure": "a calculated one from the Materials Project"}, "values": {"conductivity_W_per_m_K": null}, "ground_state": {"method": "r²SCAN+rVV10", "program": "dft", "energy_above_hull_meV_per_atom": 7, "magnetic_order": "none"}, "notes_on_the_results": {"notes": ["The conductivity isn't settled, since in displacements as large as thermal motion's at 600 K the cubic forces are 38.0% of the harmonic ones, and we trust force constants of the lattice at rest only up to 30%. The fitted force constants give no imaginary phonon.", "Its phonons' widths are on average 29.3% of their frequencies, counting none as over 100%, where we trust this perturbation theory only up to 8%. Without four-phonon scattering, whose calculated rates are unsure once they are so high, the mean width would be 8.6%. The solution itself came to 0.27 W/(m K), as a mean over directions. That and the figures below may be far off, and count as no values. In our tests, crystals that were too anharmonic mostly came out at 0.4 to 0.9 times their measured conductivities, but CuI at 4 times. The force constants were fitted to the forces in 128 randomly displaced supercells, without the long-range forces of Born charges, for which the crystal's gap in r²SCAN+rVV10 is too narrow.", "By direction, the solution came to 0.29 W/(m K) in the plane of a and b, and 0.24 along c.", "The heat capacity is 1.19 MJ/(m³ K). In displacements as large as classical thermal motion's, the cubic forces are 38% of the harmonic ones. The strongest bonds set that figure, which says little of a loosely held atom. Over all the modes, most of which carry little heat, the phonons' widths are on average 29.3% of their frequencies, and would be 8.6% without four-phonon scattering. Four-phonon collisions make 56% of the scattering of those that carry the heat.", "Half of the heat is carried by phonons below 38 cm⁻¹, and nine tenths below 73, in a spectrum that reaches 264 and whose widest gap runs from 143 to 232. Half is carried by free paths of over 2.3 nm, in modes that hold 1.5% of the heat capacity. Half is carried by phonons that are faster than 1.3 km/s, and half by those that live longer than 1.5 ps. These medians follow whichever modes still carry the heat, so more scattering can raise them.", "By frequency, in steps of 10 cm⁻¹ from zero, the shares of the heat are 26, 10, 10, 4, 12, 17, 9, 5 and 2%, with 4% above 90. By branch, counted from the lowest at each wavevector, the first 6 carry 19, 15, 1, 1, 1 and 2%, and the other 24 together 61%.", "These are the 8 modes with the largest shares of the heat on this mesh of 1,014 wavevectors, each with its number of equivalent wavevectors, its frequency, speed and lifetime, and their joint share: branch 1 at q = (1/13, 0, 1/3), ×8, 7 cm⁻¹, 1.2 km/s, 30 ps, 5.0%; branch 2 at q = (1/13, 0, 1/3), ×8, 8 cm⁻¹, 1.3 km/s, 22 ps, 4.6%; branch 1 at q = (0, 0, 1/3), ×2, 5 cm⁻¹, 1.6 km/s, 80 ps, 3.7%; branch 2 at q = (0, 0, 1/3), ×2, 5 cm⁻¹, 1.6 km/s, 80 ps, 3.7%; branch 1 at q = (1/13, 0, 0), ×4, 5 cm⁻¹, 0.94 km/s, 52 ps, 3.5%; branch 2 at q = (1/13, 0, 0), ×4, 8 cm⁻¹, 1.5 km/s, 17 ps, 3.1%; branch 9 at q = (1/13, 1/13, 1/3), ×8, 24 cm⁻¹, 2.2 km/s, 4.9 ps, 2.6%; branch 9 at q = (1/13, 0, 2/3), ×8, 26 cm⁻¹, 2.4 km/s, 3.9 ps, 2.0%. The modes nearest Γ also stand for the longer waves that the mesh misses, so their shares, and those of the lowest frequencies, depend on the mesh. The four-phonon rates are sampled at random, so the lifetime and share of a mode that is scattered mostly that way can be far off.", "It would be 167% higher without four-phonon scattering, the same with one isotope of each element, and the same by relaxation times, which treat every collision as resisting the flow. The rise without four-phonon scattering is more than those collisions' share suggests, partly since it rests on modes with little other scattering, which are sampled coarsely. Tunnelling between modes gives 51% of it, or 0.14 W/(m K), which is left out of the shares of the heat above. Our own correction for the longest sound waves, which phono3py's mesh samples poorly, gives 4% of the conductivity. In grains of 100 nm, whose walls scatter every phonon, it is 0.26 W/(m K), or 96% as much. Of the heat in those grains, tunnelling aside, half is carried below 44 cm⁻¹ and nine tenths below 74, and the lowest three branches carry 27%. With the bulk crystal's tunnelling, the conductivity within such a grain is 0.28 W/(m K) along a, 0.28 along b and 0.21 along c. Tunnelling isn't calculated again for the mean values without four-phonon scattering, with one isotope of each element and in grains, but is held at 0.14 W/(m K).", "By the fitted force constants, the lowest optical mode at Γ is 13 cm⁻¹, moving the atoms mostly perpendicular to c, with 78% of its kinetic energy on Hg (56% on Hg1 and 22% on Hg2) and 22% on Te (10% on Te3 and 10% on Te1); and the lowest mode of the waves that double the cell, at q = (1/2, 1/2, 0), is 11 cm⁻¹, with 78% of its kinetic energy on Hg (42% on Hg1 and 36% on Hg2) and 22% on Te (10% on Te3). Under 40 cm⁻¹ the fit can be off by tens of cm⁻¹, and can hide a weak instability.", "At 600 K its phonons are strongly damped. Heat then also shifts their frequencies, which is left out, and can change the value by a third or more.", "Its harmonic spectrum, by frozen waves, leaves it unsettled whether any mode is imaginary.", "The remaining notes are on the crystal's structure and ground state.", "In r²SCAN+rVV10, a gap as narrow as this crystal's is often half the real one, or less."]}, "run_times": {"this_property": ["Drawing of randomly displaced supercells: 1 s on 4 vCPUs (AMD EPYC).", "r²SCAN+rVV10 single point, 74 runs: from 37 s (30 atoms, 24 k-points) to 11 min (50 atoms, 18 k-points) on 4 vCPUs, summing to 2.6 h.", "r²SCAN+rVV10 single point, 55 runs: from 18 s (30 atoms, 24 k-points) to 80 s (30 atoms, 72 k-points) on 16 vCPUs, summing to 39 min.", "r²SCAN+rVV10 single point, 3 runs: from 3 s (30 atoms, 24 k-points) to 4 s (50 atoms, 24 k-points) on one H100 GPU, summing to 11 s.", "phono3py and FourPhonon, phonon Boltzmann transport with three-phonon scattering and randomly sampled four-phonon processes, after a fit of force constants to given forces (10 atoms, 1,014 three-phonon q-points): 4.4 min on 16 vCPUs (Intel Xeon).", "Together these used 22 vCPU-hours and 11 s of an H100."]}}